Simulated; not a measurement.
{"formula": "Pd7SnTe2", "space_group": "I4/mmm", "property": "plasma frequency and Fermi velocity", "method": {"name": "r²SCAN", "program": "The DFT code and BoltzTraP2 26.3.1", "known_error": "In our tests on 28 metals, its plasma frequencies missed the measured ones by 13% in the median and were mostly too high, most of all in the magnets Fe and FeSn, at 1.7 and 2.6 times the measured."}, "notes": ["BoltzTraP2 interpolated the bands from 273 irreducible k-points. The sums over the Fermi surface are at 300 K, without spin–orbit coupling. The plasma frequency is Drude's, unscreened. All electrons are taken to have one mean free path λ, which isn't calculated. Correlations that make electrons heavier are left out."], "values": {"plasma_frequency_eV": 4.3, "rms_fermi_velocity_1e5_m_per_s": 5.35, "resistivity_times_mean_free_path_1e-16_ohm_m2": 14.9, "lowest_plasma_frequency_eV": 3.54, "highest_plasma_frequency_eV": 4.63, "resistivity_times_mean_free_path_along_best_axis_1e-16_ohm_m2": 12.4, "resistivity_times_mean_free_path_along_worst_axis_1e-16_ohm_m2": 25.6}, "structure": {"cell": {"a": 4.204, "c": 20.814}, "sites": [["Pd", "2a", 0, 0, 0], ["Pd", "4d", 0, 0.5, 0.25], ["Pd", "8g", 0, 0.5, 0.0883], ["Sn", "2b", 0, 0, 0.5], ["Te", "4e", 0, 0, 0.1684]], "relaxed_in": "r²SCAN", "starting_structure": "a calculated one from the Alexandria database"}, "ground_state": {"method": "r²SCAN", "program": "dft", "energy_above_hull_meV_per_atom": 57, "magnetic_order": "none"}, "notes_on_the_results": {"notes": ["The plasma frequency is 4.63 eV in the ab plane and 3.54 along c, with a root mean square of 4.30. On their own k-mesh, these sums have 0.45 states per eV and atom at the Fermi level.", "The resistivity times λ is 12.4 × 10⁻¹⁶ Ω m² in the ab plane and 25.6 along c, with a harmonic mean of 14.9."]}, "run_times": {"this_property": ["r²SCAN single point with band energies (10 atoms, 256 k-points, bands at 60 k-points): 18 s on 4 vCPUs (AMD EPYC).", "r²SCAN single point with band energies, 4 runs (10 atoms, 256 k-points): from 10 s (bands at 119 k-points) to 26 s (bands at 320 k-points) on 16 vCPUs (AMD EPYC), summing to 77 s.", "BoltzTraP2, band interpolation and Boltzmann transport, 3 runs (10 atoms, 7 bands): from 5 s (60 irreducible k-points) to 7 s (273 irreducible k-points) on 4 vCPUs (AMD EPYC), summing to 19 s.", "Together these used 23 vCPU-minutes."]}}